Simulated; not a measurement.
{"formula": "Cs3BAs2", "space_group": "C2/c", "property": "infrared spectrum", "method": {"name": "r²SCAN+rVV10, from the harmonic vibrations at Γ and the Born charges, with the response to a field in r²SCAN", "program": "dft", "known_error": "In our tests of r²SCAN on 200 measured infrared and Raman lines of 41 crystals, half of the frequencies were within 1.6% and nine in ten within 7%, soft ones worst, but no intensity was compared with a measurement."}, "notes": ["By symmetry, the optical modes are 8Ag + 10Bg, seen in Raman spectra alone; and 7Au + 8Bu, seen in infrared spectra alone.", "Only a few kinds of bond are examined in naming a mode's motion, so it may also stretch others.", "The lines are at their harmonic, transverse frequencies. Stability away from Γ wasn't calculated. Intensities are areas, averaged over directions and for a mole of the formula as it's written. A relative one has the largest as 100, and is null where symmetry forbids the line. Brackets give the direction of the field that is absorbed. Only the main shares of the kinetic energy are given.", "The remaining notes are on the crystal's structure and ground state.", "The gap in r²SCAN+rVV10 is typically 20 to 30% too narrow, by our tests."], "structure": {"cell": {"a": 9.971, "b": 9.782, "c": 10.051, "beta": 110.31}, "sites": [["Cs", "4e", 0, 0.1546, 0.25], ["Cs", "8f", 0.2035, 0.4476, 0.9826], ["B", "4e", 0, 0.787, 0.25], ["As", "8f", 0.122, 0.2152, 0.645]], "relaxed_in": "r²SCAN+rVV10", "starting_structure": "a calculated one from the Materials Project"}, "values": {"infrared_active_lines": 15, "strongest_line_cm-1": 998, "its_intensity_km_per_mol": 1378, "total_intensity_km_per_mol": 1788, "highest_polar_longitudinal_frequency_cm-1": 1025, "lines": [{"frequency_cm-1": 36, "symmetry": "Bg", "relative_intensity": null, "raman_active": true, "kinetic_energy": "Cs 85%"}, {"frequency_cm-1": 37, "symmetry": "Au (∥ b)", "relative_intensity": 0, "raman_active": false, "kinetic_energy": "Cs 99%"}, {"frequency_cm-1": 37, "symmetry": "Ag", "relative_intensity": null, "raman_active": true, "kinetic_energy": "Cs 84%, As 15%"}, {"frequency_cm-1": 39, "symmetry": "Bu (⊥ b)", "relative_intensity": 0, "raman_active": false, "kinetic_energy": "Cs 94%"}, {"frequency_cm-1": 40, "symmetry": "Bg", "relative_intensity": null, "raman_active": true, "kinetic_energy": "Cs 62%, As 38%"}, {"frequency_cm-1": 43, "symmetry": "Ag", "relative_intensity": null, "raman_active": true, "kinetic_energy": "Cs 96%"}, {"frequency_cm-1": 47, "symmetry": "Bu (⊥ b)", "relative_intensity": 0, "raman_active": false, "kinetic_energy": "Cs 73%, As 27%"}, {"frequency_cm-1": 50, "symmetry": "Bg", "relative_intensity": null, "raman_active": true, "kinetic_energy": "Cs 93%"}, {"frequency_cm-1": 53, "symmetry": "Ag", "relative_intensity": null, "raman_active": true, "kinetic_energy": "Cs 75%, As 23%"}, {"frequency_cm-1": 54, "symmetry": "Au (∥ b)", "relative_intensity": 0, "raman_active": false, "kinetic_energy": "Cs 86%"}, {"frequency_cm-1": 54, "symmetry": "Bg", "relative_intensity": null, "raman_active": true, "kinetic_energy": "Cs 83%, As 16%"}, {"frequency_cm-1": 57, "symmetry": "Bu (⊥ b)", "relative_intensity": 2, "raman_active": false, "kinetic_energy": "As 62%, Cs 37%"}, {"frequency_cm-1": 59, "symmetry": "Bg", "relative_intensity": null, "raman_active": true, "kinetic_energy": "Cs 52%, As 46%"}, {"frequency_cm-1": 64, "symmetry": "Ag", "relative_intensity": null, "raman_active": true, "kinetic_energy": "Cs 50%, As 49%"}, {"frequency_cm-1": 69, "symmetry": "Au (∥ b)", "relative_intensity": 0, "raman_active": false, "kinetic_energy": "As 89%", "motion": "turns BAs₂ groups"}, {"frequency_cm-1": 69, "symmetry": "Ag", "relative_intensity": null, "raman_active": true, "kinetic_energy": "As 59%, Cs 41%", "motion": "turns BAs₂ groups"}, {"frequency_cm-1": 71, "symmetry": "Au (∥ b)", "relative_intensity": 1, "raman_active": false, "kinetic_energy": "Cs 83%, As 16%"}, {"frequency_cm-1": 74, "symmetry": "Bg", "relative_intensity": null, "raman_active": true, "kinetic_energy": "Cs 57%, As 42%"}, {"frequency_cm-1": 74, "symmetry": "Bu (⊥ b)", "relative_intensity": 2, "raman_active": false, "kinetic_energy": "Cs 76%, As 22%"}, {"frequency_cm-1": 83, "symmetry": "Bu (⊥ b)", "relative_intensity": 6, "raman_active": false, "kinetic_energy": "As 67%, Cs 31%", "motion": "shifts BAs₂ groups"}, {"frequency_cm-1": 85, "symmetry": "Bg", "relative_intensity": null, "raman_active": true, "kinetic_energy": "As 90%", "motion": "shifts BAs₂ groups"}, {"frequency_cm-1": 87, "symmetry": "Ag", "relative_intensity": null, "raman_active": true, "kinetic_energy": "Cs 52%, As 47%"}, {"frequency_cm-1": 88, "symmetry": "Bu (⊥ b)", "relative_intensity": 3, "raman_active": false, "kinetic_energy": "As 54%, Cs 45%"}, {"frequency_cm-1": 91, "symmetry": "Au (∥ b)", "relative_intensity": 4, "raman_active": false, "kinetic_energy": "Cs 50%, As 50%"}, {"frequency_cm-1": 93, "symmetry": "Bg", "relative_intensity": null, "raman_active": true, "kinetic_energy": "Cs 61%, As 38%"}, {"frequency_cm-1": 295, "symmetry": "Ag", "relative_intensity": null, "raman_active": true, "kinetic_energy": "As 98%", "motion": "stretches B–As symmetrically"}, {"frequency_cm-1": 295, "symmetry": "Au (∥ b)", "relative_intensity": 0, "raman_active": false, "kinetic_energy": "As 98%", "motion": "stretches B–As symmetrically"}, {"frequency_cm-1": 328, "symmetry": "Ag", "relative_intensity": null, "raman_active": true, "kinetic_energy": "B 95%", "motion": "bends BAs₂ groups"}, {"frequency_cm-1": 329, "symmetry": "Au (∥ b)", "relative_intensity": 5, "raman_active": false, "kinetic_energy": "B 95%", "motion": "bends BAs₂ groups"}, {"frequency_cm-1": 339, "symmetry": "Bg", "relative_intensity": null, "raman_active": true, "kinetic_energy": "B 97%", "motion": "bends BAs₂ groups"}, {"frequency_cm-1": 341, "symmetry": "Bu (⊥ b)", "relative_intensity": 5, "raman_active": false, "kinetic_energy": "B 97%", "motion": "bends BAs₂ groups"}, {"frequency_cm-1": 998, "symmetry": "Bu (⊥ b)", "relative_intensity": 100, "raman_active": false, "kinetic_energy": "B 93%", "motion": "stretches B–As antisymmetrically"}, {"frequency_cm-1": 1000, "symmetry": "Bg", "relative_intensity": null, "raman_active": true, "kinetic_energy": "B 93%", "motion": "stretches B–As antisymmetrically"}]}, "ground_state": {"method": "r²SCAN+rVV10", "program": "dft", "energy_above_hull_meV_per_atom": 0, "magnetic_order": "none"}, "notes_on_the_results": {"notes": ["The Born charges, as means over directions and each element's atoms, are 1.16 for Cs, 0.55 for B and −2.02 for As. A line's dipole needn't follow from the mean Born charges, since their principal values run from −0.97 to 3.55 for B and from −3.42 to −1.28 for As."]}, "run_times": {"this_property": ["r²SCAN+rVV10 finite-difference Γ-point phonons with their ground state (12 atoms, 36 k-points): 84 s on 16 vCPUs (AMD EPYC).", "r²SCAN DFPT permittivity and Born charges with their ground state (12 atoms, 36 k-points, further k-points of its own for the field's response): 29 s on 16 vCPUs (AMD EPYC).", "Together these used 30 vCPU-minutes."]}}